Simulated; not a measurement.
{"formula": "Mg8IrGa2", "space_group": "C2/m", "property": "plasma frequency and Fermi velocity", "method": {"name": "r²SCAN", "program": "The DFT code and BoltzTraP2 26.3.1", "known_error": "In our tests on 28 metals, its plasma frequencies missed the measured ones by 13% in the median and were mostly too high, most of all in the magnets Fe and FeSn, at 1.7 and 2.6 times the measured."}, "notes": ["BoltzTraP2 interpolated the bands from 1986 irreducible k-points. The sums over the Fermi surface are at 300 K, without spin–orbit coupling. The plasma frequency is Drude's, unscreened. All electrons are taken to have one mean free path λ, which isn't calculated. Correlations that make electrons heavier are left out."], "structure": {"cell": {"a": 15.323, "b": 4.546, "c": 6.702, "beta": 114.18}, "sites": [["Mg", "4i", 0.1074, 0, 0.4252], ["Mg", "4i", 0.158, 0, 0.9214], ["Mg", "4i", 0.3197, 0, 0.7567], ["Mg", "4i", 0.4813, 0, 0.2114], ["Ir", "2a", 0, 0, 0], ["Ga", "4i", 0.3182, 0, 0.3247]], "relaxed_in": "r²SCAN", "starting_structure": "a calculated one from the Alexandria database"}, "values": {"plasma_frequency_eV": 4.85, "rms_fermi_velocity_1e5_m_per_s": 7.58, "resistivity_times_mean_free_path_1e-16_ohm_m2": 16.8, "lowest_plasma_frequency_eV": 4.46, "highest_plasma_frequency_eV": 5.04, "resistivity_times_mean_free_path_along_best_axis_1e-16_ohm_m2": 15.6, "resistivity_times_mean_free_path_along_worst_axis_1e-16_ohm_m2": 19.2}, "ground_state": {"method": "r²SCAN", "program": "dft", "energy_above_hull_meV_per_atom": 33, "magnetic_order": "none"}, "notes_on_the_results": {"notes": ["The plasma frequency is 5.04 eV along b, 5.03 at 11° from a and 4.46 at 11° from the normal to the ab plane, with a root mean square of 4.85. On their own k-mesh, these sums have 0.30 states per eV and atom at the Fermi level.", "The resistivity times λ is 15.6 × 10⁻¹⁶ Ω m² along b, 16.0 at 6° from a and 19.2 at 6° from the normal to the ab plane, with a harmonic mean of 16.8."]}, "run_times": {"this_property": ["r²SCAN single point with band energies, 7 runs (11 atoms, 192 k-points): from 8 s (bands at 102 k-points) to 39 s (bands at 1,986 k-points) on 16 vCPUs (AMD EPYC), summing to 1.9 min.", "BoltzTraP2, band interpolation and Boltzmann transport, 4 runs (11 atoms): from 6 s (5 bands, 102 irreducible k-points) to 32 s (6 bands, 1,986 irreducible k-points) on 4 vCPUs (AMD EPYC), summing to 56 s.", "Together these used 35 vCPU-minutes."]}}